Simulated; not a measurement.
{"formula": "Sr2RuO4", "space_group": "I4/mmm", "property": "the elastic constants, and the bulk, shear and Young's moduli, in a hybrid", "method": {"name": "small strains in a hybrid, starting from the crystal as relaxed in B3LYP", "program": "dft", "run_in": "B3LYP", "as_run": ["The DFT code strained the relaxed crystal in B3LYP. Its stresses aren't corrected for its coarse k-mesh, since r²SCAN may not hold this insulator's state."], "in_general": "The crystal is strained slightly along each independent direction, in the hybrid that relaxed it and its own magnetic order. Each cell's atoms are relaxed on a coarse k-mesh, and r²SCAN's change of stress on a fine one corrects for that, except in a magnetic or correlated insulator, or where a strain nearly closes r²SCAN's gap. The moduli are Hill's means at 0 K. The DFT code relaxes the crystal and each strained cell's atoms, and gives the stresses. Our own scripts combine them and fit the constants."}, "caution": "Some of these results are doubtful; see the notes after them.", "structure": {"cell": {"a": 3.914, "c": 12.857}, "sites": [["Sr", "4e", 0, 0, 0.352], ["Ru", "2a", 0, 0, 0], ["O", "4c", 0, 0.5, 0], ["O", "4e", 0, 0, 0.1617]], "relaxed_in": "B3LYP", "starting_structure": "a measured one from the Crystallography Open Database"}, "values": {"bulk_modulus_in_GPa": null, "shear_modulus_in_GPa": null, "Young's_modulus_in_GPa": null}, "notes_on_the_results": {"notes": ["The DFT code strained the relaxed crystal in B3LYP. Its stresses aren't corrected for its coarse k-mesh, since r²SCAN may not hold this insulator's state.", "Stiffness: a strain of about 1% moves atoms by up to 0.21 Å, too far for the stresses to be taken as linear in it, so there are no reliable elastic constants. The crystal is very soft along that motion, or unstable.", "A linear fit to the stresses all the same gives, in GPa, C₁₁ = 255, C₁₂ = 47.4, C₁₃ = 99.5, C₃₃ = 240, C₄₄ = 52.5, C₆₆ = 55.9 (atoms relaxed under strains of about 1%, x along a and y in the plane of a and b, averaged over magnetic domains). Hill's mean of those gives a bulk modulus of 138 GPa and a shear modulus of 63.6 GPa. These numbers may be far off, and don't count as results."]}, "run_times": {"this_calculation": ["B3LYP relaxation in a fixed cell for the elastic constants, 7 runs (14 atoms, 90 k-points, spin-polarised): from 14 min (7 steps) to 2.9 h (26 steps) on 16 vCPUs, summing to 9.8 h."]}}